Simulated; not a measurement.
{"formula": "SrLaPt2In4", "space_group": "Amm2", "property": "plasma frequency and Fermi velocity", "method": {"name": "r²SCAN", "program": "The DFT code and BoltzTraP2 26.3.1", "known_error": "In our tests on 28 metals, its plasma frequencies missed the measured ones by 13% in the median and were mostly too high, most of all in the magnets Fe and FeSn, at 1.7 and 2.6 times the measured."}, "notes": ["BoltzTraP2 interpolated the bands from 460 irreducible k-points. The sums over the Fermi surface are at 300 K, without spin–orbit coupling. The plasma frequency is Drude's, unscreened. All electrons are taken to have one mean free path λ, which isn't calculated. Correlations that make electrons heavier are left out."], "values": {"plasma_frequency_eV": 3.6, "rms_fermi_velocity_1e5_m_per_s": 4.53, "resistivity_times_mean_free_path_1e-16_ohm_m2": 19.3, "lowest_plasma_frequency_eV": 3.47, "highest_plasma_frequency_eV": 3.78, "resistivity_times_mean_free_path_along_best_axis_1e-16_ohm_m2": 18.5, "resistivity_times_mean_free_path_along_worst_axis_1e-16_ohm_m2": 19.8}, "structure": {"cell": {"a": 7.796, "b": 4.534, "c": 10.926}, "sites": [["Sr", "2a", 0, 0, 0], ["La", "2b", 0.5, 0, 0.1326], ["Pt", "2a", 0, 0, 0.282], ["Pt", "2b", 0.5, 0, 0.8509], ["In", "4c", 0.1967, 0, 0.7146], ["In", "4c", 0.3024, 0, 0.4193]], "relaxed_in": "r²SCAN", "starting_structure": "a calculated one from the Open Quantum Materials Database"}, "ground_state": {"method": "r²SCAN", "program": "dft", "energy_above_hull_meV_per_atom": 11, "magnetic_order": "none"}, "notes_on_the_results": {"notes": ["The plasma frequency is 3.78 eV along b, 3.54 along a and 3.47 along c, with a root mean square of 3.60. On their own k-mesh, these sums have 0.58 states per eV and atom at the Fermi level.", "The resistivity times λ is 18.5 × 10⁻¹⁶ Ω m² along b, 19.7 along c and 19.8 along a, with a harmonic mean of 19.3."]}, "run_times": {"this_property": ["r²SCAN single point with band energies (8 atoms, 240 k-points, bands at 75 k-points): 34 s on 4 vCPUs (AMD EPYC).", "r²SCAN single point with band energies, 4 runs (8 atoms, 240 k-points): from 17 s (bands at 201 k-points) to 28 s (bands at 320 k-points) on 16 vCPUs (AMD EPYC), summing to 93 s.", "BoltzTraP2, band interpolation and Boltzmann transport, 3 runs (8 atoms): from 4 s (4 bands, 75 irreducible k-points) to 5 s (5 bands, 460 irreducible k-points) on 4 vCPUs (AMD EPYC), summing to 13 s.", "Together these used 28 vCPU-minutes."]}}